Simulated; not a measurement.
{"formula": "BaAu5Ga2", "space_group": "Pnma", "property": "Mössbauer parameters", "of": {"nucleus": "197Au"}, "method": {"name": "r²SCAN", "program": "dft", "known_error": "Those of linear gold(I) were 11 to 38% too small, and those of square-planar gold(III) up to 1.9 mm/s off, most of all where the measured one is near zero."}, "notes": ["Spin–orbit coupling is left out, which can move the gradients at and beside Au. In our tests it moved some heavy elements' by next to nothing, and Bi's in Bi₂Se₃ by over half.", "Where the asymmetry is near 1, the signs and Vzz's axis say little.", "The line was fitted to shifts from −1.47 to +2.45 mm/s, so one outside that range may be further off."], "caution": "Some of these results are doubtful; see the notes after them.", "values": {"sites": {"Au1": {"isomer_shift_mm_per_s": null, "quadrupole_splitting_mm_per_s": -0.81, "Vzz_1e21_V_per_m2": -7.05, "asymmetry": 0.75, "Vzz_axis": "towards a neighbouring Ga"}, "Au2": {"isomer_shift_mm_per_s": null, "quadrupole_splitting_mm_per_s": 1.87, "Vzz_1e21_V_per_m2": 16.5, "asymmetry": 0.66, "Vzz_axis": "at 83° to its shortest bond (to Ga)"}, "Au3": {"isomer_shift_mm_per_s": null, "quadrupole_splitting_mm_per_s": 2.63, "Vzz_1e21_V_per_m2": 22.3, "asymmetry": 0.85, "Vzz_axis": "at 89° to its shortest bond (to Ga)"}}}, "structure": {"cell": {"a": 9.086, "b": 7.198, "c": 10.142}, "sites": [["Ba", "4c", 0.2466, 0.25, 0.1246], ["Au", "4c", 0.2008, 0.25, 0.7322], ["Au", "8d", 0.0586, 0.5433, 0.3649], ["Au", "8d", 0.1053, 0.5554, 0.8966], ["Ga", "4c", 0.1495, 0.25, 0.4776], ["Ga", "4c", 0.4504, 0.25, 0.6229]], "relaxed_in": "r²SCAN", "starting_structure": "a guess, made by putting other elements into another crystal's structure, and relaxing or resizing it with learned potentials"}, "ground_state": {"method": "r²SCAN", "program": "dft", "energy_above_hull_meV_per_atom": 0, "magnetic_order": "none"}, "notes_on_the_results": {"notes": ["The parameters are for atoms at rest. Velocities are for the γ ray of 77.3 keV. The splitting has the sign of eQVzz, for the ground level's tabulated quadrupole moment Q of +547 mb (Stone, IAEA, INDC(NDS)-0833, 2021). A site's number counts its element's sites in the structure's order.", "At Au1 the isomer shift comes out as +2.50 mm/s.", "At Au1, a coarser mesh of k-points changes the quadrupole splitting by 0.04 mm/s.", "At Au2 the isomer shift comes out as +2.33 mm/s.", "At Au3 the isomer shift comes out as +3.19 mm/s.", "By Löwdin's projections in the DFT code, Au1's d orbitals hold 9.65 electrons, and dxy + dx²−y² − (dxz + dyz)/2 − dz² is +0.06, with z along the axis of Vzz; Au2's d orbitals hold 9.69 electrons, and dxy + dx²−y² − (dxz + dyz)/2 − dz² is −0.05, with z along the axis of Vzz; Au3's d orbitals hold 9.67 electrons, and dxy + dx²−y² − (dxz + dyz)/2 − dz² is −0.05, with z along the axis of Vzz. These counts move charge from anions to cations, so they compare only between sites with like neighbours, and to about 0.03 electron. A positive imbalance makes Vzz more positive, but uneven p orbitals, which aren't counted, often outweigh it.", "The isomer shift is against a source in Pt, from the density at the nucleus by a straight line that is fitted to the measured shifts of 12 sites. It misses those by nearly a fifth of their range, so the shift isn't given as a value."]}, "run_times": {"this_property": ["r²SCAN single point with electric field gradients (32 atoms, 160 k-points): 1.9 min on 16 vCPUs (Intel Xeon).", "r²SCAN single point with electric field gradients on a coarser k-mesh as a check (32 atoms, 72 k-points): 40 s on 4 vCPUs (AMD EPYC).", "r²SCAN single point (32 atoms, 144 k-points): 1.8 min on 16 vCPUs (Intel Xeon).", "Together these used 63 vCPU-minutes."]}}